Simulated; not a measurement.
{"formula": "ScMgHfZr3", "space_group": "P2_1/m", "property": "orbital make-up of the electronic states", "method": {"name": "r²SCAN, with Löwdin's projections of the states", "program": "our DFT code", "known_error": "In our tests on 61 crystals, our DFT code and VASP agreed within 0.05 eV on a centre and 1 point on a share nine times in ten, but another choice of orbitals often changes a share by 10 to 60% of itself, and typically moves a centre by 0.1 eV, or by 0.3 for an early metal's d and 0.7 for a metal's p."}, "notes": ["Our DFT code projects the states on free atoms' orbitals, made orthogonal by Löwdin's method, and our own script averages over energy, so counts and shares are approximate.", "A shell's centre is the mean energy of the middle 80% of its filled states, over all its element's atoms, and its marks are the means around their 10% and 90% points. Its count includes its share of the bonds, so a formally empty shell has one too.", "Energies are from the Fermi level, and states are counted down to −17 eV. A shell may have gaps between its marks, so its centre is a mean and needn't be a level. Weight in a distant band can pull a mark far out, and the centre too.", "Densities of states are of both spins, and are converged to about 5%, except beside narrow peaks and in dips. Those at the Fermi level are averaged over about 0.1 eV, so beside a steep edge they take in its tail.", "The rest of the states lies in shells that aren't named, such as most elements' outer s, or in no orbital, as between the atoms. Most metals' empty p shells aren't projected on, so their neighbours' counts and shares take in part of that weight.", "The d shell of Sc is wide enough to take in part of the neighbours' states, so its weight in the filled states and at the Fermi level can be too high.", "These states are calculated without spin–orbit coupling, which would split Hf 5d.", "The remaining notes are on the crystal's structure and ground state.", "r²SCAN can give a metal moments that are too large, or that the real one lacks, and can choose the wrong order."], "structure": {"cell": {"a": 7.522, "b": 4.432, "c": 8.859, "beta": 107.05}, "sites": [["Sc", "2e", -0.0009, 0.25, 0.1282], ["Mg", "2e", 1.0003, 0.25, 0.6158], ["Hf", "2e", 0.6367, 0.25, 0.2847], ["Zr", "2e", 0.3416, 0.25, 0.9524], ["Zr", "2e", 0.3491, 0.25, 0.4689], ["Zr", "2e", 0.6642, 0.25, 0.792]], "relaxed_in": "r²SCAN", "starting_structure": "a calculated one from the Alexandria database"}, "values": {"filled_shells": {"Sc 3d": {"electrons_per_atom": 1.8, "centre_eV": -1.03, "lower_mark_eV": -2.6, "upper_mark_eV": -0.2}, "Hf 5d": {"electrons_per_atom": 3.1, "centre_eV": -1.45, "lower_mark_eV": -2.7, "upper_mark_eV": -0.4}, "Zr 4d": {"electrons_per_atom": 3.2, "centre_eV": -1.43, "lower_mark_eV": -2.7, "upper_mark_eV": -0.4}}, "states_at_the_fermi_level_per_eV_per_atom": 0.8, "mean_states_per_eV_per_atom_in_ranges_from_the_fermi_level": {"−1.5 to 0 eV": 1.06, "−0.3 to 0 eV": 0.92, "0 to 0.3 eV": 1.16, "0 to 1.5 eV": 1.15}, "shares_at_the_fermi_level_percent": {"Zr 4d": 48, "Sc 3d": 16, "Hf 5d": 15, "the rest": 21}, "states_at_the_fermi_level_per_eV_per_atom_of_its_element": {"Sc 3d": 0.79, "Hf 5d": 0.72, "Zr 4d": 0.77}}, "ground_state": {"method": "r²SCAN", "program": "our DFT code", "energy_above_hull_meV_per_atom": 97, "magnetic_order": "antiferromagnetic"}, "notes_on_the_results": {"notes": ["Within 1.5 eV of the Fermi level the density of states, per eV and atom and averaged over about 0.1 eV, is highest (1.39) at the lower end of that range. Within 1.5 eV of the Fermi level it is lowest (0.77) at −0.05 eV."]}, "run_times": {"this_property": ["Our DFT code, r²SCAN single point with density of states (24 atoms, 96 k-points, 525-point k-mesh for the density of states, spin-polarised): 4.4 min on 16 vCPUs (AMD EPYC)."]}}